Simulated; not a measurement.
{"formula": "CsKEu2Bi2", "space_group": "P4mm", "property": "effective masses", "method": {"name": "r²SCAN+rVV10 without spin–orbit coupling or phonons, as the bare bands' conductivity masses, averaged over each edge's carriers at 300 K", "program": "The DFT code and BoltzTraP2 26.3.1", "known_error": "We have no test on magnets or on bands as narrow as its holes', whose masses depend strongly on the functional, and whose real carriers often hop as small polarons."}, "notes": ["A carrier's mass is the harmonic mean over directions.", "The distance to the next band is the least at one k-point, among the states within 0.1 eV of the edge.", "A density-of-states mass is that of one band with both spins which would hold as many carriers.", "The moments are held in their order, which a real crystal may have lost at 300 K. Another order, even of nearly the same energy, can halve or double a heavy mass.", "Values are capped at 50 mₑ. A heavier mass is only rough, and the interpolation's noise can make it far too light.", "r²SCAN+rVV10 puts europium's filled 4f states too high, so the holes here may be theirs where a real crystal's aren't.", "Coordinates of k are in the reciprocal axes of the conventional cell.", "The remaining notes are on the crystal's structure and ground state.", "r²SCAN can make the volume of a compound of divalent Eu 5% too small.", "r²SCAN puts europium's filled 4f states too high, so the real gap may be much wider than r²SCAN's.", "With spin–orbit coupling a gap in r²SCAN+rVV10 is usually too narrow, so it needn't be nearer the real one than the gap without.", "r²SCAN+rVV10 can choose the wrong magnetic order, or give one to a crystal that really has none."], "caution": "Some of these results are doubtful; see the notes after them.", "values": {"electron_mass_mₑ": 0.75, "electron_masses_by_direction_mₑ": {"in the ab plane": 0.76, "along c": 0.72}, "electron_density_of_states_mass_mₑ": 0.44, "effective_density_of_conduction_states_at_300_K_per_cm3": 7.3e+18, "conduction_bottom_at": "M", "distance_to_the_next_conduction_band_of_its_spin_eV": 0.38, "distance_to_the_conduction_bottom_of_the_other_spin_eV": 0.1, "hole_mass_mₑ": "over 50", "hole_masses_by_direction_mₑ": {"in the ab plane": 38, "along c": "over 50"}, "hole_density_of_states_mass_mₑ": 38, "effective_density_of_valence_states_at_300_K_per_cm3": 5.9e+21, "valence_top_at": "near k = (0.28, 0.28, 0.44)", "distance_to_the_next_valence_band_of_its_spin_eV": 0.0, "distance_to_the_valence_top_of_the_other_spin_eV": 0.91}, "structure": {"cell": {"a": 5.566, "c": 8.747}, "sites": [["Cs", "1a", 0, 0, 0], ["K", "1b", 0.5, 0.5, 0.2648], ["Eu", "2c", 0.5, 0, 0.6337], ["Bi", "1a", 0, 0, 0.4293], ["Bi", "1b", 0.5, 0.5, 0.8422]], "relaxed_in": "r²SCAN+rVV10", "starting_structure": "a calculated one from the Open Quantum Materials Database"}, "ground_state": {"method": "r²SCAN+rVV10", "program": "dft", "energy_above_hull_meV_per_atom": 43, "magnetic_order": "ferromagnetic", "kind_of_order_is_decided_in_this_method": false}, "notes_on_the_results": {"notes": ["Spin–orbit coupling, which is left out, takes much of r²SCAN+rVV10's gap, so the real masses may be far from these, and even several times lighter.", "The valence band comes within 0.02 eV of its top at M too.", "Holes, whose edge lies at a point near k = (0.28, 0.28, 0.44): 37.8 mₑ in the ab plane and 420 along c, with a harmonic mean of 54. Their band comes within 0.02 eV of that edge at M, where the gap counts as direct. Their density-of-states mass, that of one band with both spins which would hold as many carriers as all their valleys do, is 38.2 mₑ. At the edge's own wavevector, the next band of its spin lies 0.02 eV lower. Among the states within 0.1 eV of the edge, that vertical distance falls to zero. The other spin's edge lies about 0.91 eV lower.", "HSE06 puts the conduction bottom at Γ, so the electrons' masses may differ from these.", "HSE06 puts the valence top at M, so the holes' masses may differ from these.", "The gap of these bands, 0.17 eV, is well under HSE06's, 1.11, so their edges may be other states than the real ones, or have other shapes.", "A check of the slopes at some points suggests that the interpolation makes the holes about 9% too heavy.", "The remaining notes are on the crystal's structure and ground state.", "The magnetic order is undecided, since the lowest states are too close to rank with confidence.", "The gap depends on the order: in r²SCAN+rVV10 and on the same k-points, another state, with opposed spins and no net moment, has a gap that is 0.08 eV wider."]}, "run_times": {"this_property": ["r²SCAN+rVV10 single point with band energies, 5 runs (6 atoms, 200 k-points, spin-polarised): from 14 s (bands at 78 k-points) to 68 s (bands at 320 k-points) on 16 vCPUs, summing to 2.9 min.", "r²SCAN+rVV10 single point with band energies, 2 runs (6 atoms, 200 k-points, spin-polarised): 22 s (bands at 19 k-points) and 45 s (bands at 1 k-point) on 4 vCPUs.", "BoltzTraP2, band interpolation and Boltzmann transport (6 atoms, 17 bands, 233 irreducible k-points): 13 s on 4 vCPUs (AMD EPYC).", "Together these used 52 vCPU-minutes."]}}